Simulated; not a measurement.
{"formula": "NdZnSn", "space_group": "P6_3/mmc", "property": "surface energy and work function", "of": {"face": "(1 0 -1 4)", "termination": "Zn, with Sn at 0.27 Å, Sn at 0.47 Å, Zn at 0.74 Å and 4 Nd at 0.84 Å beneath it as cut"}, "method": {"name": "r²SCAN on a slab", "program": "our DFT code", "known_error": "In our r²SCAN tests, work functions were 0.2 eV too low on average and up to 0.7 (37 faces of 16 crystals), and five elements' mean surface energies within 21% of measurement; compounds' are untested."}, "notes": ["The surface stress is rough: in our test on one face of a metal, it went from 0.8 to 1.9 N/m with the mesh and the thickness.", "The cut breaks 11.6 Nd–Sn (3.26 to 3.44 Å), 11.6 Nd–Zn (3.04 to 3.71 Å), 3.9 Zn–Sn (2.70 Å) and 1.9 Zn–Zn (3.11 Å) bonds per nm², for the two new faces together.", "The slab is bare and stoichiometric. A learned potential (PET-OMat) chose its cut and starting positions, from which r²SCAN relaxed it. A reconstruction may have been missed, and no other thickness was tried.", "The values leave out spin–orbit coupling.", "The remaining notes are on the crystal's structure and ground state.", "Nd is calculated as trivalent, with its 4f electrons held in the core, so their moment and levels are left out. Its PAW file is pslibrary's, regenerated with an added f projector that was set by agreement with VASP.", "The ground state's values with spin–orbit coupling are our DFT code's without it, plus the changes that VASP finds in r²SCAN, since our DFT code can't add it with our PAW files that hold 4f electrons in the core."], "caution": "Some of these results are doubtful; see the notes after them.", "structure": {"cell": {"a": 4.525, "c": 16.768}, "sites": [["Nd", "2a", 0, 0, 0], ["Nd", "2b", 0, 0, 0.25], ["Zn", "4f", "1/3", "2/3", 0.1571], ["Sn", "4f", "1/3", "2/3", 0.6164]], "relaxed_in": "r²SCAN", "starting_structure": "a calculated one from the Materials Project", "slab": {"atoms": 48, "thickness_A": 11.5, "surface_cell": {"a": 4.53, "b": 22.95, "gamma": 90.0}}}, "values": {"surface_energy_J_per_m2": 1.01, "work_function_eV": 3.93, "tensile_surface_stress_averaged_over_directions_N_per_m": 1.0, "outer_atoms_move_out_from_slab_middle_A": {"Zn": -0.54}}, "ground_state": {"method": "r²SCAN", "program": "our DFT code", "energy_above_hull_meV_per_atom": 0, "magnetic_order_without_4f_moments": "none"}, "notes_on_the_results": {"notes": ["Relaxing moves Zn atoms by up to 1.1 Å, so the values are of a face that has rearranged, and may no longer end as it was cut.", "Another cut of this face gives 1.1 J/m²."]}, "run_times": {"this_property": ["The learned potential PET-OMat, first guess at the structure, which DFT may not use (12 atoms): 14 s on 4 vCPUs (AMD EPYC).", "The learned potential PET-OMat, screening and relaxations of candidate slabs, 3 runs (at most 112 atoms): from 26 s (1 face) to 6.8 min (14 faces) on 16 vCPUs, summing to 8.1 min.", "Our DFT code, r²SCAN relaxation in a fixed cell, 6 runs (cell with vacuum): from 14 s (12 atoms, 64 k-points, 5 steps) to 2.7 min (48 atoms, 16 k-points, 6 steps) on 16 vCPUs, summing to 7.6 min.", "Our DFT code, r²SCAN single point, 8 runs: from 21 s (24 atoms, 336 k-points) to 1.8 min (36 atoms, 48 k-points, cell with vacuum) on 16 vCPUs, summing to 7.2 min.", "Our DFT code, r²SCAN single point, 2 runs (12 atoms): 35 s (576 k-points) and 53 s (144 k-points, cell with vacuum) on 4 vCPUs (Intel Xeon).", "Together these used 6.2 vCPU-hours.", "These runs were for 6 cuts of its faces together."]}}